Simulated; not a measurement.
{"formula": "K3ScU2Se6", "space_group": "C2/m", "property": "refractive index and optical absorption", "method": {"name": "r²SCAN+rVV10 by independent particles, moved to HSE06's gap, without excitons, local fields, phonons or spin–orbit coupling", "program": "dft"}, "notes": ["Coordinates of k are in the reciprocal axes of the conventional cell.", "The remaining notes are on the crystal's structure and ground state.", "A partly filled 5f shell has several states in r²SCAN, and a calculation can end in one that is up to 0.1 eV per atom above the lowest, with another gap and another ranking of the magnetic orders.", "The ground state's moments on uranium are the spins alone, without the orbital moments that spin–orbit coupling brings. The real moments on uranium, and their order, may be quite different, or they may vanish.", "r²SCAN puts the filled 5f levels of uranium too high and the empty ones too low, so the real gap may be much wider than r²SCAN's.", "With spin–orbit coupling a gap in r²SCAN+rVV10 is usually too narrow, so it needn't be nearer the real one than the gap without.", "r²SCAN+rVV10 can choose the wrong magnetic order, or give one to a crystal that really has none."], "caution": "Some of these results are doubtful; see the notes after them.", "values": {"refractive_index_at_589_nm": null, "onset_of_direct_absorption_at_1_per_μm_eV": null}, "structure": {"cell": {"a": 7.264, "b": 12.597, "c": 7.946, "beta": 107.81}, "sites": [["K", "2a", 0, 0, 0], ["K", "4g", 0, 0.3303, 0], ["Sc", "2d", 0, 0.5, 0.5], ["U", "4h", 0, 0.1665, 0.5], ["Se", "4i", 0.254, 0, 0.7082], ["Se", "8j", 0.2272, 0.3421, 0.7076]], "relaxed_in": "r²SCAN+rVV10", "starting_structure": "a calculated one from the Alexandria database"}, "ground_state": {"method": "r²SCAN+rVV10", "program": "dft", "energy_above_hull_meV_per_atom": 11, "magnetic_order": "ferromagnetic", "kind_of_order_is_decided_in_this_method": false}, "notes_on_the_results": {"notes": ["The unshifted direct gap is under 0.15 eV. The dipoles grow as one over that gap, and a shift doesn't shrink them, so the absorption near the edge can be far too high. So none of the figures in these notes is given as a value.", "Optical spectrum by independent particles, in the DFT code with r²SCAN+rVV10, without excitons, local fields, phonons or spin–orbit coupling. Every transition is moved up by 0.77 eV, which makes the least direct gap 0.89 eV, as in HSE06. That is also its band gap.", "The transition across r²SCAN+rVV10's least direct gap, at the zone-boundary point k = (0, 1, 0), is weak: its Kane energy 2|p|²/m is 0.38 eV, as a mean over polarisations. The first one at that point whose mean Kane energy is 1 eV or more lies 2.66 eV higher. But absorption is strong just above that gap, from transitions at other k-points, so this one doesn't describe the edge, which is given no Kane energy.", "Averaged over polarisations, absorption reaches 1 per μm (10⁴ cm⁻¹) at 0.89 eV, which is at the band gap of 0.89 eV, and 10 per μm at 0.92 eV. At 589 nm (2.10 eV) it is 5.7 per μm.", "The polarisations' onsets lie close together: their spread, from where one reaches 1 per μm to where all do, is 0.03 eV.", "Up to 8 eV, the mean ε₂, smoothed by 0.1 eV, has peaks of 9.2 at 1.1 eV, 6.8 at 4.2 eV and 6.3 at 5.2 eV.", "With the ions held, the mean permittivity is 9.07 in the static limit, for a long-wave index of 3.01 and a birefringence of 1.032. At 589 nm the mean refractive index is 1.77 (1.46 at 26° from b, 1.49 at 26° from a and 2.28 perpendicular to the ab plane), with a birefringence of 0.820. That photon's energy lies above the direct gap, so the index there is the real part of a complex one, and can change fast with the wavelength. The mean index rises by 0.8331 from 656 to 486 nm, for an Abbe number of 1.0, which doesn't count, since the crystal absorbs at or near those wavelengths.", "Sunlight (AM1.5G) offers 52.1 mA/cm² above the band gap of 0.89 eV, of which a film 500 nm thick on a mirror, with no reflection at its front, absorbs 51.8. With only the radiative loss of a perfect absorber with that gap, the film's efficiency would be 28.6%.", "The shift exceeds the gap that it corrects, so the strength of the absorption near the edge is uncertain. In a magnet one shift for all transitions is crude, and those within an ion's own shell, which colour many such crystals, are missing. Its magnetic order, with its orbitals, has less symmetry than the given structure, and so adds to any difference between polarisations. Domains, or warmth, would average that part out. With uranium, spin–orbit coupling could lower the edge by anything from almost nothing to about 1.2 eV, and no value from this spectrum is corrected for that. If p, d or f levels of uranium form a band edge, spin–orbit coupling mixes them, which can brighten a weak or forbidden transition, though not one that parity forbids. r²SCAN+rVV10 misplaces the f levels of uranium, so the transitions from or to them are unreliable.", "The remaining notes are on the crystal's structure and ground state.", "The magnetic order is undecided, since an order that lay near or below parallel spins in rougher runs has no final run on this structure."], "on_the_method": {"known_error": "Our tests don't cover a spectrum that fails its checks."}}, "run_times": {"this_property": ["HSE06 single point with band energies, 3 runs (12 atoms, 3×3×3 k-mesh, spin-polarised): from 24 min (bands at 7 k-points) to 49 min (bands at 8 k-points) on 16 vCPUs, summing to 1.9 h.", "PBEsol+U single point, 2 runs (12 atoms, 8 k-points, spin-polarised): 12 s to 6.1 min each on 4 vCPUs.", "PBEsol+U search for the lowest filling of the orbitals (12 atoms, 8 k-points, spin-polarised, light settings): 4.6 min on 4 vCPUs (Intel Xeon).", "r²SCAN+rVV10 single point with independent-particle optics, with its SCF unconverged (12 atoms, 120 k-points, 91 empty bands, spin-polarised): 9.8 min on 16 vCPUs (Intel Xeon).", "r²SCAN+rVV10 single point with independent-particle optics (12 atoms, 120 k-points, 91 empty bands, k·p interpolation between the k-points, spin-polarised): 63 min on 32 vCPUs (Intel Xeon).", "r²SCAN+rVV10 single point with independent-particle optics (12 atoms, 120 k-points, 1 k-point for the optics, 45 empty bands, spin-polarised): 12 min on 16 vCPUs (Intel Xeon).", "Together these used 70 vCPU-hours."]}}